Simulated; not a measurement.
{"formula": "CaPdTeO6", "space_group": "P-31c", "property": "Bader charges", "method": {"name": "r²SCAN, with Bader's analysis of the density", "program": "our DFT code", "known_error": "In our tests on over 100 crystals, our DFT code's and VASP's mean charges of an element differed by 0.01 e in the median, and by about 0.3 e at most, in perchlorates, where our DFT code's match a calculation with all the electrons."}, "notes": ["A Bader charge is not an oxidation state: in a salt it's usually smaller, and in an alloy it also counts how the atoms share the space.", "Our own script averages the atoms' charges, and gives any maximum of the density on a bond between two like atoms of a non-metal or metalloid to those atoms.", "The values leave out spin–orbit coupling.", "The remaining notes are on the crystal's structure and ground state.", "In our tests on compounds of Rh, Ir, Pd, Pt or Au with oxygen or a halogen, the gap in r²SCAN was typically 30 to 50% narrower than HSE06's, which may itself be too wide."], "structure": {"cell": {"a": 5.162, "c": 10.092}, "sites": [["Ca", "2b", 0, 0, 0], ["Pd", "2c", "1/3", "2/3", 0.25], ["Te", "2d", "2/3", "1/3", 0.25], ["O", "12i", 0.0092, 0.3695, 0.6432]], "relaxed_in": "r²SCAN", "starting_structure": "a calculated one from the Alexandria database"}, "values": {"mean_charges_e": {"Ca": 1.68, "Pd": 1.53, "Te": 3.39, "O": -1.1}, "mean_basin_volumes_Å3": {"Ca": 12.3, "Pd": 10.9, "Te": 8.6, "O": 14.1}}, "ground_state": {"method": "r²SCAN", "program": "our DFT code", "energy_above_hull_meV_per_atom": 0, "magnetic_order": "none"}, "run_times": {"this_property": ["Our DFT code, r²SCAN single point with Bader charges (18 atoms, 196 k-points): 22 s on 4 vCPUs (AMD EPYC)."]}}